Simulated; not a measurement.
{"formula": "CsInGe", "space_group": "P4/nmm", "property": "band gap", "method": {"name": "HSE06, without phonons or spin–orbit coupling", "program": "dft", "known_error": "In our tests HSE06 closed several narrow gaps, of up to 0.3 eV, and an optical one of 0.75 eV. A zero can also be false where the real crystal has a lower symmetry."}, "caution": "Some of these results are doubtful; see the notes after them.", "structure": {"origin_choice": 2, "cell": {"a": 4.708, "c": 9.101}, "sites": [["Cs", "2c", 0.25, 0.25, 0.3465], ["In", "2a", 0.75, 0.25, 0], ["Ge", "2c", 0.25, 0.25, 0.8189]], "relaxed_in": "r²SCAN", "starting_structure": "a calculated one from the Alexandria database"}, "values": {"band_gap_eV": 0.0, "band_gap_with_spin_orbit_eV": null}, "ground_state": {"method": "r²SCAN", "program": "dft", "energy_above_hull_meV_per_atom": 37, "band_gap_eV": 0.0, "magnetic_order": "none"}, "notes_on_the_results": {"notes": ["The valence and conduction bands overlap, by at least 0.68 eV.", "With spin–orbit coupling a gap may open where bands touch or cross.", "HSE06 with spin–orbit coupling wasn't run, since so plain a metal would have no gap with it either."]}, "run_times": {"this_property": ["HSE06 single point with band energies (6 atoms, 64 k-points, bands at 4 k-points): 19 s on 16 vCPUs (Intel Xeon)."]}}